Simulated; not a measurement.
{"formula": "KSeH", "space_group": "P2_1/m", "property": "relaxed structure and formation energy", "method": {"name": "r²SCAN+rVV10", "program": "dft"}, "notes": ["A learned potential took the relaxation's first steps, and DFT finished it. No distortion of lower symmetry was looked for, except any that an order of spins or orbitals brings, so the crystal may be unstable against one.", "The hull is built from a list of measured and predicted phases of these elements, in the same method. Most of those were relaxed by a learned potential and then loosely by DFT, which in a few left the potential's cell as it was.", "The formation energy leaves out zero-point energy, which matters with so much hydrogen.", "The formation energy is relative to bcc K, H₂ molecules and trigonal Se.", "Our list of phases has no other structure of this formula, so none was compared.", "The gap in r²SCAN+rVV10 is typically 20 to 30% too narrow, by our tests."], "values": {"formation_energy_eV_per_atom": -0.825, "energy_above_hull_meV_per_atom": 0, "cohesive_energy_eV_per_atom": 2.81, "band_gap_eV": 3.26, "gap_is_direct": true, "least_direct_gap_eV": 3.26, "density_g_per_cm3": 2.65, "volume_Å3_per_atom": 24.86, "magnetic_order": "none", "dimensions_of_bonding": 3, "is_polar": false, "nearest_neighbours_Å": {"H–Se": 1.47, "K–Se": 3.34}, "neighbours": {"K": "6 Se at 3.34 to 3.41 Å [KSe₆ octahedron, angles 81 to 100°]", "H": "1 Se at 1.47 Å, facing 1 Se at 3.41 Å (Se–H···Se 124°, beyond van der Waals contact)", "Se": "1 H at 1.47 Å and 6 K at 3.34 to 3.41 Å"}, "lowest_mixture_of_other_formulas": [{"formula": "K4(Se2)(SeH)2", "space_group": "C2/m", "share_of_atoms": 0.833, "formation_energy_eV_per_atom": -0.903, "structure_is_from": "Alexandria"}, {"formula": "H2", "space_group": "I4/mmm", "share_of_atoms": 0.167, "formation_energy_eV_per_atom": -0.004, "structure_is_from": "the Materials Project"}], "energy_above_that_mixture_meV_per_atom": -72}, "measured": ["Measured on KHSe (R-3m): formation enthalpy -35.9 kcal/mol (298 K).", "Measured on KHSe (R-3m): formation enthalpy -150 kJ/mol, or -0.518 eV/atom.", "Measured on KHSe (R-3m): formation enthalpy -35.9 kcal/mol, or -0.519 eV/atom (298 K)."], "structure": {"cell": {"a": 4.403, "b": 5.125, "c": 6.754, "beta": 101.78}, "sites": [["K", "2e", 0.2497, 0.25, 0.2558], ["H", "2e", 0.5448, 0.25, 0.8931], ["Se", "2e", 0.2437, 0.25, 0.7502]], "relaxed_in": "r²SCAN+rVV10", "before_relaxation": {"source": "a calculated one from the Alexandria database", "space_group": "P2_1/m", "cell": {"a": 4.502, "b": 5.202, "c": 6.874, "beta": 101.65}, "sites": [["K", "2e", 0.248, 0.25, 0.2565], ["H", "2e", 0.5391, 0.25, 0.8927], ["Se", "2e", 0.243, 0.25, 0.7494]]}}, "notes_on_the_results": {"notes": ["The relaxed crystal is itself among the listed phases, one built by analogy with a form of KHS.", "No moments survive from a start with parallel spins.", "The band gap is direct, at Γ."], "on_the_method": {"known_error": "On compounds with a large volume per atom in our tests, it missed measured formation enthalpies by 0.06 eV per atom and volumes by 1.7% on average. Its competing phases and elements may have used any of our builds. Put on one zero, their energies agreed within 0.13 meV per atom in nine of ten, but about one magnetic run in fifty ended in another state."}}, "run_times": {"relaxation_and_ground_state": ["The learned potential PET-MAD, first guess at the structure, which DFT may not use (6 atoms): 12 s on 4 vCPUs (AMD EPYC).", "r²SCAN+rVV10 single point, 2 runs (6 atoms): 10 s (60 k-points, spin-polarised) and 13 s (270 k-points) on 4 vCPUs (Intel Xeon).", "r²SCAN+rVV10 relaxation (6 atoms, 60 k-points, 8 steps): 17 s on 4 vCPUs (Intel Xeon).", "r²SCAN+rVV10 single point with band energies, 2 runs (6 atoms, 60 k-points): 7 s (bands at 5 k-points) and 15 s (bands at 144 k-points) on 4 vCPUs (Intel Xeon).", "Together these used 4.9 vCPU-minutes."]}}